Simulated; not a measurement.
{"formula": "BaGe(BO3)2", "space_group": "R-3", "property": "electronic permittivity and Born charges", "method": {"name": "HSE06 perturbation theory, with the ions held, on the structure from r²SCAN", "program": "dft", "known_error": "In our tests of HSE06 on 19 crystals without moments, the electronic permittivity was typically 2% from the measured one, and at worst 35% too low."}, "notes": ["The indices and the reflectance, at normal incidence, hold well below the gap and above the vibrations, and the polarisability is by Clausius and Mossotti's relation. A single permittivity is a mean over directions, and the single index and the reflectance follow from the mean electronic permittivity. The principal indices are listed lowest first, and the birefringence is their spread.", "Tensors have x along a and y in the plane of a and b, and a Born tensor is that of the atom at its site's listed position, with a row for each direction of the field.", "The structure's stability wasn't tested in HSE06.", "The remaining notes are on the crystal's structure and ground state.", "The gap in r²SCAN is typically 20 to 30% too narrow, by our tests."], "structure": {"cell": {"a": 4.852, "c": 17.273}, "sites": [["Ba", "3a", 0, 0, 0], ["Ge", "3b", 0, 0, 0.5], ["B", "6c", 0, 0, 0.2253], ["O", "18f", 0.0193, 0.4318, 0.8974]], "relaxed_in": "r²SCAN", "starting_structure": "a calculated one from the Open Quantum Materials Database"}, "values": {"electronic_permittivity": 3.0, "refractive_index": 1.73, "principal_refractive_indices": [1.671, 1.76, 1.76], "birefringence": 0.089, "reflectance_below_the_gap": 0.072, "electronic_polarisability_Å3_per_formula_unit": 11.2, "electronic_permittivity_tensor": [[3.1, 0, 0], [0, 3.1, 0], [0, 0, 2.79]], "born_charges_e": [{"site": "Ba", "mean": 2.76, "tensor": [[2.52, 0.04, 0], [-0.04, 2.52, 0], [0, 0, 3.23]]}, {"site": "Ge", "mean": 4.23, "tensor": [[4.52, -0.23, 0], [0.23, 4.52, 0], [0, 0, 3.65]]}, {"site": "B", "mean": 2.19, "tensor": [[2.96, 0.19, 0], [-0.19, 2.96, 0], [0, 0, 0.66]]}, {"site": "O", "mean": -1.89, "tensor": [[-2.24, -0.63, -0.31], [-0.57, -2.08, 0.09], [-0.31, 0.05, -1.36]]}]}, "ground_state": {"method": "r²SCAN", "program": "dft", "energy_above_hull_meV_per_atom": 30, "magnetic_order": "none"}, "run_times": {"this_property": ["HSE06 single point (10 atoms, 25 k-points): 6 s on 16 vCPUs (AMD EPYC).", "HSE06 DFPT permittivity and Born charges with their ground state (10 atoms, 25 k-points, further k-points of its own for the field's response): 24 s on 16 vCPUs (AMD EPYC).", "Together these used 8.0 vCPU-minutes."]}}